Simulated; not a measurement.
{"material": "amorphous SiO₂/largely crystalline HfO₂ with an oxide layer of 75% Zr and 25% La", "family": "dipole layers between amorphous silica and largely crystalline hafnia", "design": {"dopant": "La", "codopant": "Zr", "share": 75}, "added_cations_1e14_per_cm2": {"La": 1.81, "Zr": 5.44}, "method": "Learned potentials made this structure. NEP89 quenched the two films, and PET-MAD relaxed them, and then, with every mass set to 25 u, melted the middle of the stack at 5000 K, held it at 3200 K for 4.5 ps, cooled it to 1400 K in 9 ps and then to 100 K, and relaxed it. r²SCAN at 500 eV (PAW, Γ point, dipole correction) then relaxed it for up to 12 steps, towards 0.12 eV/Å. Atoms tagged 0 stayed where the potentials put them, and those tagged 2 moved as one body. The undoped stacks' and crystalline oxides' values were calculated beforehand in the DFT code, with the same PAW files. A threshold shift is the vacuum step of a blank, which is the same stack with a layer of HfO₂, less this stack's.", "check_against_measurements": "This method missed its check: for six elements, differences between mean shifts were 0.32 V off, where 0.25 was allowed and predicting no change gives 0.44. That supports a large change's direction, and not its size. The other quantities are unchecked. No measured shift was compared for Zr.", "limits": "There is no silicon channel, gate metal or fixed charge, and the layer was put at the interface by hand. The potentials have no explicit long-range electrostatics. PET-MAD's energies favour large dipoles more than r²SCAN's do, so it probably exaggerates differences between layers. The slab's free faces can set its gap. The melt's height is fixed by an assumed volume for each oxide, which the added thickness mostly repeats.", "note": "This is one small glass. Its step scatters from glass to glass by 0.6 to 1.2 V, depending on the layer, so only the mean of many is a prediction. A state's shares are as the DFT code divides it among the atoms, and another division would give other shares.", "zero_of_the_shifts": "The blank only adds HfO₂ to HfO₂, which should shift nothing, yet its vacuum step lies 0.26 ± 0.05 V from that of the stack with no layer, for an unknown cause. So the zero of these shifts is unsure by about that much, and those from the blank were mostly more negative than the measured ones. This layer's mean shift is negative from the blank and positive from the stack with no layer, so the calculation doesn't show which way it moves a threshold.", "threshold_shift_of_all_cells_V": {"mean": -0.254, "standard_error": 0.067, "cells": 128, "mean_from_the_stack_with_no_layer": 0.01}, "r2SCAN": {"vacuum_step_hafnia_less_silica_eV": -1.716, "slab_gap_eV": 4.314, "highest_filled_state_shares": {"O": 0.93, "Si": 0.03, "Hf": 0.0, "Zr": 0.0, "La": 0.03}, "lowest_empty_state_shares": {"O": 0.39, "Si": 0.0, "Hf": 0.39, "Zr": 0.21, "La": 0.01}, "threshold_shift_V": 0.145, "largest_force_left_eV_per_angstrom": 0.049, "dopants": {"La": {"effective_coordination_number": 5.69, "oxygen_bond_angstrom": 2.422, "share_of_its_oxygens_on_Si": 0.38, "share_of_its_oxygens_on_Hf": 0.54}, "Zr": {"effective_coordination_number": 4.73, "oxygen_bond_angstrom": 2.034, "share_of_its_oxygens_on_Si": 0.27, "share_of_its_oxygens_on_Hf": 0.62}}, "Si_O_Si_bridges": 43, "oxygens_on_one_Si": 10, "O_O_bonds": 0}, "structure_from_the_learned_potentials": {"cell_angstrom": [10.5, 10.5, 29.0], "elements": "O Si Si O O Si Si O O Si O O O O O O Si Si O O O O O Si O O O O O Si O O Si Si Si O O O O O Si O Si O O Si O Si O O O O O O Si Si Si O Si O Si O O O O O Si Si Si O O O O O O O Hf O O Hf Hf O Hf O Hf O O Hf O O O Hf O O Hf O Hf O O Hf O O O O Hf O O O Hf Hf O O O Hf O Hf O Hf O O O Hf O Hf O Hf O O O Hf O O Hf O O Hf O Hf O O O Hf O O Zr O O O O O O Zr Zr La Zr Zr O O O O Zr O O O La O O", "tags": "01110110100100100000110011110000010110001101001101000110001101001101100012212112121121211212222111121122221221122221211121122112121112212211212211111111111111111111111", "positions_angstrom": [[3.617, 1.126, 7.226], [1.424, 1.432, 10.516], [10.327, 3.89, 11.342], [0.13, 8.545, 11.685], [2.63, 7.328, 5.399], [6.904, 6.208, 11.478], [6.256, 4.556, 13.962], [6.095, 4.151, 5.636], [1.11, 0.324, 14.414], [1.507, 3.139, 6.022], [9.418, 0.23, 5.853], [2.037, 8.295, 9.956], [2.141, 4.634, 5.783], [0.182, 6.115, 5.845], [6.208, 2.883, 9.98], [10.441, 2.784, 5.689], [6.279, 2.517, 5.826], [1.749, 6.162, 6.175], [7.219, 9.412, 6.704], [8.988, 1.961, 7.776], [1.75, 0.123, 11.379], [9.638, 3.635, 12.805], [2.459, 2.173, 5.125], [8.832, 9.543, 6.805], [6.828, 7.589, 12.268], [4.521, 8.336, 10.932], [8.447, 6.45, 10.845], [6.112, 0.98, 14.699], [9.32, 8.074, 6.409], [2.61, 7.685, 8.494], [4.846, 8.746, 6.166], [6.202, 2.205, 7.425], [6.778, 5.261, 6.626], [6.839, 1.686, 10.889], [9.443, 6.507, 6.781], [0.169, 1.133, 9.59], [7.504, 2.286, 12.25], [1.699, 2.822, 7.617], [9.465, 6.393, 8.412], [7.808, 2.2, 5.374], [2.434, 9.929, 14.252], [5.883, 6.138, 10.269], [3.26, 8.761, 5.942], [0.322, 5.439, 10.907], [5.09, 1.649, 5.11], [9.194, 1.832, 6.151], [2.788, 1.687, 9.707], [1.647, 8.996, 11.419], [9.324, 9.931, 8.304], [9.201, 3.994, 10.08], [3.969, 6.852, 8.808], [2.619, 8.9, 7.42], [6.53, 4.688, 8.126], [4.98, 3.581, 13.738], [8.444, 2.707, 13.475], [3.077, 2.262, 8.253], [6.088, 8.315, 7.072], [6.265, 6.781, 6.582], [9.514, 5.623, 9.871], [1.024, 2.807, 11.293], [3.602, 1.123, 5.595], [5.715, 0.645, 11.28], [8.343, 5.433, 6.282], [1.749, 6.509, 7.782], [8.063, 0.977, 10.07], [2.786, 9.354, 15.774], [5.746, 3.326, 8.503], [9.219, 0.903, 8.972], [5.104, 7.471, 9.752], [5.972, 8.356, 8.705], [3.092, 10.142, 5.092], [4.138, 3.494, 8.353], [3.635, 0.464, 13.881], [0.306, 7.916, 21.884], [0.354, 9.667, 23.839], [9.618, 6.174, 20.102], [1.72, 9.666, 22.364], [8.417, 0.206, 16.759], [7.002, 8.007, 18.272], [6.969, 2.659, 22.383], [0.305, 7.922, 19.684], [5.558, 0.914, 21.894], [6.061, 7.117, 16.364], [3.545, 0.989, 18.162], [9.561, 4.41, 23.475], [4.465, 7.54, 17.692], [8.413, 9.663, 23.904], [0.393, 4.531, 19.768], [1.905, 4.451, 18.214], [8.08, 4.409, 22.096], [7.95, 6.36, 16.505], [6.969, 6.16, 22.382], [3.156, 9.664, 23.899], [8.415, 6.163, 23.904], [1.72, 2.665, 22.362], [6.686, 9.69, 20.287], [5.509, 7.972, 19.751], [7.55, 3.662, 14.532], [9.645, 9.155, 15.286], [6.972, 9.661, 22.378], [1.525, 9.658, 20.182], [5.162, 2.674, 16.612], [5.599, 2.659, 23.855], [5.553, 4.408, 21.896], [1.719, 6.166, 22.364], [2.835, 7.916, 22.08], [6.846, 6.229, 20.231], [8.084, 7.911, 22.091], [9.559, 7.912, 23.474], [5.622, 4.41, 19.791], [4.19, 2.857, 19.724], [5.555, 7.904, 21.896], [8.414, 2.659, 23.908], [9.561, 0.912, 23.473], [5.6, 6.157, 23.855], [10.397, 0.517, 15.934], [0.304, 4.414, 21.883], [5.138, 0.985, 19.769], [7.911, 9.727, 13.004], [9.005, 1.334, 19.01], [0.356, 2.665, 23.84], [3.563, 2.993, 17.75], [6.616, 2.662, 20.284], [4.302, 4.413, 23.477], [5.598, 9.661, 23.846], [3.095, 6.217, 18.609], [1.624, 6.127, 20.183], [2.837, 0.913, 22.078], [9.504, 9.492, 19.857], [4.302, 7.912, 23.477], [4.312, 6.301, 20.116], [9.119, 6.855, 13.911], [0.26, 0.752, 19.718], [2.833, 4.418, 22.08], [0.355, 6.163, 23.841], [7.955, 10.037, 18.676], [0.308, 0.919, 21.882], [4.304, 0.912, 23.475], [0.915, 0.143, 17.702], [1.065, 2.616, 20.115], [8.086, 0.911, 22.088], [8.253, 6.183, 18.629], [3.157, 2.664, 23.891], [3.156, 6.166, 23.896], [4.465, 2.075, 14.84], [9.749, 4.498, 18.097], [2.484, 2.956, 15.994], [8.924, 1.433, 14.37], [1.854, 7.838, 18.268], [7.045, 4.568, 18.339], [9.715, 7.59, 17.939], [0.764, 4.034, 16.522], [9.67, 7.194, 15.8], [7.725, 2.644, 17.3], [2.821, 9.603, 17.831], [7.619, 10.238, 14.886], [6.332, 8.686, 15.312], [4.453, 4.819, 18.02], [2.442, 8.841, 12.952], [6.405, 0.815, 18.29], [8.881, 8.087, 12.476], [5.791, 5.742, 14.956], [10.079, 2.47, 16.39], [6.77, 4.987, 12.486], [5.294, 9.487, 12.623], [4.236, 9.515, 19.488], [0.599, 5.784, 15.726]]}, "structure_after_r2SCAN": {"cell_angstrom": [10.5, 10.5, 29.0], "elements": "O Si Si O O Si Si O O Si O O O O O O Si Si O O O O O Si O O O O O Si O O Si Si Si O O O O O Si O Si O O Si O Si O O O O O O Si Si Si O Si O Si O O O O O Si Si Si O O O O O O O Hf O O Hf Hf O Hf O Hf O O Hf O O O Hf O O Hf O Hf O O Hf O O O O Hf O O O Hf Hf O O O Hf O Hf O Hf O O O Hf O Hf O Hf O O O Hf O O Hf O O Hf O Hf O O O Hf O O Zr O O O O O O Zr Zr La Zr Zr O O O O Zr O O O La O O", "tags": "01110110100100100000110011110000010110001101001101000110001101001101100012212112121121211212222111121122221221122221211121122112121112212211212211111111111111111111111", "positions_angstrom": [[3.617, 1.126, 7.226], [1.452, 1.435, 10.508], [10.443, 3.941, 11.296], [0.257, 8.538, 11.675], [2.63, 7.328, 5.399], [6.981, 6.252, 11.415], [6.401, 4.622, 13.886], [6.095, 4.151, 5.636], [1.303, 0.483, 14.258], [1.507, 3.139, 6.022], [9.418, 0.23, 5.853], [2.079, 8.322, 9.931], [2.141, 4.634, 5.783], [0.182, 6.115, 5.845], [6.234, 2.922, 9.977], [10.441, 2.784, 5.689], [6.279, 2.517, 5.826], [1.749, 6.162, 6.175], [7.219, 9.412, 6.704], [8.988, 1.961, 7.776], [1.792, 0.139, 11.375], [9.771, 3.761, 12.772], [2.459, 2.173, 5.125], [8.832, 9.543, 6.805], [6.907, 7.633, 12.2], [4.537, 8.342, 10.932], [8.516, 6.475, 10.786], [6.296, 1.056, 14.585], [9.32, 8.074, 6.409], [2.61, 7.685, 8.494], [4.846, 8.746, 6.166], [6.202, 2.205, 7.425], [6.778, 5.261, 6.626], [6.894, 1.74, 10.876], [9.443, 6.507, 6.781], [0.17, 1.142, 9.617], [7.65, 2.383, 12.164], [1.699, 2.822, 7.617], [9.465, 6.393, 8.412], [7.808, 2.2, 5.374], [2.591, 10.038, 14.151], [5.911, 6.155, 10.255], [3.26, 8.761, 5.942], [0.415, 5.483, 10.836], [5.09, 1.649, 5.11], [9.194, 1.832, 6.151], [2.813, 1.662, 9.693], [1.759, 9.015, 11.404], [9.324, 9.931, 8.304], [9.293, 4.001, 10.058], [3.969, 6.852, 8.808], [2.619, 8.9, 7.42], [6.53, 4.688, 8.126], [5.12, 3.67, 13.62], [8.582, 2.804, 13.386], [3.077, 2.262, 8.253], [6.088, 8.315, 7.072], [6.265, 6.781, 6.582], [9.575, 5.626, 9.842], [1.111, 2.833, 11.27], [3.602, 1.123, 5.595], [5.758, 0.744, 11.33], [8.343, 5.433, 6.282], [1.749, 6.509, 7.782], [8.06, 0.97, 10.041], [2.953, 9.486, 15.664], [5.746, 3.326, 8.503], [9.232, 0.906, 8.968], [5.104, 7.474, 9.749], [5.972, 8.356, 8.705], [3.092, 10.142, 5.092], [4.138, 3.494, 8.353], [3.804, 0.539, 13.751], [0.626, 8.088, 21.648], [0.675, 9.84, 23.602], [9.917, 6.344, 19.894], [2.041, 9.838, 22.127], [8.669, 0.303, 16.576], [7.286, 8.167, 18.062], [7.29, 2.831, 22.146], [0.585, 8.083, 19.462], [5.878, 1.086, 21.657], [6.336, 7.231, 16.203], [3.807, 1.151, 17.999], [9.881, 4.582, 23.238], [4.757, 7.691, 17.527], [8.733, 9.836, 23.668], [0.685, 4.702, 19.534], [2.156, 4.623, 17.979], [8.401, 4.581, 21.859], [8.241, 6.538, 16.304], [7.289, 6.332, 22.146], [3.476, 9.836, 23.662], [8.735, 6.335, 23.668], [2.04, 2.837, 22.125], [6.979, 9.844, 20.068], [5.793, 8.126, 19.527], [7.687, 3.722, 14.467], [9.872, 9.306, 15.061], [7.293, 9.833, 22.141], [1.842, 9.837, 19.911], [5.378, 2.806, 16.453], [5.919, 2.831, 23.618], [5.874, 4.581, 21.659], [2.039, 6.338, 22.127], [3.156, 8.088, 21.843], [7.151, 6.392, 20.003], [8.404, 8.083, 21.854], [9.88, 8.084, 23.237], [5.906, 4.581, 19.556], [4.495, 3.014, 19.529], [5.875, 8.077, 21.659], [8.734, 2.831, 23.671], [9.882, 1.085, 23.236], [5.92, 6.33, 23.618], [10.599, 0.694, 15.765], [0.624, 4.587, 21.646], [5.418, 1.133, 19.548], [8.039, 9.812, 12.838], [9.281, 1.484, 18.794], [0.677, 2.837, 23.603], [3.794, 3.15, 17.577], [6.944, 2.853, 20.02], [4.623, 4.585, 23.24], [5.919, 9.834, 23.609], [3.381, 6.377, 18.4], [1.925, 6.288, 19.962], [3.158, 1.086, 21.841], [9.809, 9.667, 19.682], [4.623, 8.084, 23.24], [4.599, 6.456, 19.914], [9.241, 6.938, 13.794], [0.535, 0.932, 19.494], [3.154, 4.59, 21.844], [0.676, 6.335, 23.604], [8.254, 10.162, 18.483], [0.629, 1.091, 21.646], [4.624, 1.084, 23.238], [1.164, 0.352, 17.512], [1.37, 2.788, 19.872], [8.406, 1.084, 21.851], [8.554, 6.333, 18.41], [3.477, 2.837, 23.654], [3.477, 6.338, 23.659], [4.644, 2.146, 14.704], [10.015, 4.677, 17.889], [2.709, 3.052, 15.823], [9.105, 1.518, 14.221], [2.117, 7.977, 18.059], [7.28, 4.78, 18.065], [9.972, 7.799, 17.741], [1.011, 4.185, 16.283], [9.957, 7.369, 15.594], [7.942, 2.78, 17.136], [3.041, 9.782, 17.724], [7.82, 10.335, 14.718], [6.523, 8.772, 15.105], [4.705, 4.965, 17.822], [2.568, 8.887, 12.92], [6.68, 0.934, 18.078], [8.97, 8.14, 12.349], [5.969, 5.825, 14.86], [10.28, 2.657, 16.16], [6.943, 5.035, 12.423], [5.403, 9.514, 12.586], [4.519, 9.676, 19.314], [0.869, 5.942, 15.506]]}, "run_times": ["melt and quench of 2 cells with the learned potential PET-MAD, 64 runs (167 atoms): 2,457 to 5,868 s each on 4 vCPUs (AMD EPYC, Intel Xeon).", "r²SCAN relaxation, 128 runs (167 atoms): 83 to 925 s each on 16 vCPUs (AMD EPYC, Intel Xeon).", "HSE06 single point, 4 runs (167 atoms): 431 to 597 s each on 16 vCPUs (AMD EPYC)."]}